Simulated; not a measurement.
{"formula": "SrPtGe", "space_group": "P2_13", "property": "vacancy", "of": {"defect": "Sr vacancy", "charge": 0}, "method": {"name": "r²SCAN supercell, relaxed in a fixed cell", "program": "dft", "known_error": "In 25 pure metals the vacancy's energy was 0.3 eV from the measured one on average and up to 1.1 eV off; no alloy or metallic compound was checked, and of magnetic compounds only two oxides, whose O vacancies were 0.3 and 0.9 eV too high."}, "notes": ["It is in a supercell of 48 atoms that repeats every 11.5 Å.", "In the compound the chemical potential of Sr is at most its element's, and wherever it is lower, the vacancy costs less by as much.", "The values leave out spin–orbit coupling."], "caution": "Some of these results are doubtful; see the notes after them.", "values": {"formation_energy_with_its_atom_put_in_its_element_eV": 3.36, "the_same_with_no_atom_moved_eV": 3.57, "element_as": "fcc Sr (space group Fm-3m, ferromagnetic in r²SCAN, unlike the real metal; the moments lower that metal by about 8 meV per Sr atom)", "change_of_net_moment_muB": 0.0}, "structure": {"cell": {"a": 6.627}, "sites": [["Sr", "4a", 0.1176, 0.1176, 0.1176], ["Pt", "4a", 0.8336, 0.8336, 0.8336], ["Ge", "4a", 0.4156, 0.4156, 0.4156]], "relaxed_in": "r²SCAN", "starting_structure": "a calculated one from the Materials Project"}, "ground_state": {"method": "r²SCAN", "program": "dft", "energy_above_hull_meV_per_atom": 0, "magnetic_order": "none"}, "notes_on_the_results": {"notes": ["The energy with no atom moved is rough, since it adds the gain by relaxing as found on the relaxation's coarser k-points.", "Relaxing moves the nearest atoms: 4 Pt by 0.06 Å outwards on average; 7 Ge by 0.01 to 0.11 Å inwards.", "The final run's finer k-points raised the vacancy's energy by 0.16 eV, which is included. A learned potential (PET-OMat) gave DFT its first guess, and found no other low minimum by pushing the atoms around this vacancy."]}, "run_times": {"this_property": ["The learned potential PET-OMat, relaxations of a supercell with a vacancy (47 atoms, 1 defect position): 28 s on 16 vCPUs (AMD EPYC).", "r²SCAN relaxation in a fixed cell, 2 runs (3×3×3 k-mesh, 4 steps): 40 s (48 atoms) and 46 s (47 atoms) on 16 vCPUs (AMD EPYC).", "r²SCAN single point, 4 runs (47 atoms): from 29 s (3×3×3 k-mesh) to 1.8 min (5×5×5 k-mesh) on 16 vCPUs (AMD EPYC), summing to 4.1 min.", "r²SCAN single point, 2 runs (12 atoms): 9 s (108 k-points) and 26 s (500 k-points) on 4 vCPUs (AMD EPYC).", "Together these used 98 vCPU-minutes.", "Its runs, timed or not, include those on the perfect crystal, but not any shared ones behind its element's energy."]}}